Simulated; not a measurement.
{"material": "amorphous SiO₂/largely crystalline HfO₂ with an oxide layer of 50% Be and 50% P, at 3.6×10¹⁴ cations/cm²", "family": "thinner and thicker dipole layers between amorphous silica and largely crystalline hafnia", "design": {"dopant": "P", "codopant": "Be", "share": 50, "cations": 4}, "added_cations_1e14_per_cm2": {"Be": 1.81, "P": 1.81}, "method": "Learned potentials made this structure. NEP89 quenched the two films, and PET-MAD relaxed them, and then, with every mass set to 25 u, melted the middle of the stack at 5000 K, held it at 3200 K for 4.5 ps, cooled it to 1400 K in 9 ps and then to 100 K, and relaxed it. r²SCAN at 500 eV (PAW, Γ point, dipole correction) then relaxed it for up to 12 steps, towards 0.12 eV/Å. Atoms tagged 0 stayed where the potentials put them, and those tagged 2 moved as one body. The undoped stacks' and crystalline oxides' values were calculated beforehand in the DFT code, with the same PAW files. A threshold shift is the vacuum step of a blank, which is the same stack with a layer of HfO₂, less this stack's. In trials with P alone, at eight cations a cell, no chain of bonds joined the silica to the hafnia in 3 of 16 cells. The shift of such a cell is that of two separate faces with the oxide between them, and not of a bonded gate stack. The blank's layer has as many cations as this one. What HSE06 adds to the blank is taken from a blank with eight. No cell was tested for whether bonds still join the silica to the hafnia.", "check_against_measurements": "At this dose the method failed its check. With La, Al and Y, mean shifts from the blank were 0.165 V off, where predicting no shift gives 0.166, though the three came out in the measured order. From the stack with no layer, which wasn't the check's zero, they were 0.05 V off. The measured values were interpolated or scaled from other doses, and the other elements and quantities are unchecked at this one. No measured shift was compared for Be. No measured shift was compared for P.", "limits": "There is no silicon channel, gate metal or fixed charge, and the layer was put at the interface by hand. The potentials have no explicit long-range electrostatics. PET-MAD's energies favour large dipoles more than r²SCAN's do, so it probably exaggerates differences between layers. The slab's free faces can set its gap. The melt's height is fixed by an assumed volume for each oxide, which the added thickness mostly repeats.", "note": "This is one small glass. Its step scatters from glass to glass by 0.6 to 1.2 V, depending on the layer, so only the mean of many is a prediction. A state's shares are as the DFT code divides it among the atoms, and another division would give other shares.", "zero_of_the_shifts": "The blank only adds HfO₂ to HfO₂, which should shift nothing, yet its vacuum step lies 0.21 ± 0.05 V from that of the stack with no layer, for an unknown cause. So the zero of these shifts is unsure by about that much, and those from the blank were mostly more negative than the measured ones. This layer's mean shift is negative from the blank and positive from the stack with no layer, so the calculation doesn't show which way it moves a threshold.", "threshold_shift_of_all_cells_V": {"mean": -0.17, "standard_error": 0.089, "cells": 127, "mean_from_the_stack_with_no_layer": 0.041}, "r2SCAN": {"vacuum_step_hafnia_less_silica_eV": -2.237, "slab_gap_eV": 3.774, "highest_filled_state_shares": {"Si": 0.03, "O": 0.94, "Hf": 0.02, "P": 0.0, "Be": 0.0}, "lowest_empty_state_shares": {"Si": 0.0, "O": 0.4, "Hf": 0.6, "P": 0.0, "Be": 0.0}, "threshold_shift_V": 1.306, "largest_force_left_eV_per_angstrom": 0.066, "dopants": {"Be": {"effective_coordination_number": 2.87, "oxygen_bond_angstrom": 1.56, "share_of_its_oxygens_on_Si": 0.0, "share_of_its_oxygens_on_Hf": 0.83}, "P": {"effective_coordination_number": 3.88, "oxygen_bond_angstrom": 1.546, "share_of_its_oxygens_on_Si": 0.0, "share_of_its_oxygens_on_Hf": 0.75}}, "Si_O_Si_bridges": 48, "oxygens_on_one_Si": 1, "O_O_bonds": 0}, "structure_from_the_learned_potentials": {"cell_angstrom": [10.5, 10.5, 28.0], "elements": "Si O Si O O Si Si O Si O O O O Si O Si O O O O Si O Si O O Si Si Si O O O O Si O O Si O O O Si O O O Si O Si O O O O O O O Si Si O O O O O O O Si Si Si O Si O O Si O O O Hf O O O Hf Hf O Hf O O O O O O O O O O Hf O O O Hf O O O Hf O O O O O Hf O O O Hf O Hf O Hf Hf O Hf O O O O O Hf Hf O Hf Hf O O O Hf O Hf Hf O O Hf O O O Hf O Hf Hf P Be O P O O O O Be O O", "tags": "00001100011011111111101000011110101011010100110101001100111000000000110012211121221212212221111111212211222122122122121112221111221221122122211111111111111", "positions_angstrom": [[4.75, 7.036, 8.777], [2.42, 5.132, 6.031], [0.911, 1.338, 6.296], [9.968, 1.146, 5.527], [8.312, 0.626, 12.109], [7.356, 5.658, 9.424], [4.015, 5.354, 6.409], [6.361, 6.863, 8.987], [9.177, 10.267, 5.96], [10.284, 8.199, 10.026], [5.65, 0.636, 11.961], [8.077, 5.046, 8.13], [2.19, 3.981, 12.681], [4.253, 0.714, 11.138], [6.444, 4.6, 10.252], [0.154, 8.267, 11.617], [3.191, 4.493, 10.303], [9.594, 7.317, 12.42], [4.534, 0.761, 9.534], [2.181, 8.806, 9.37], [1.712, 4.613, 9.604], [4.184, 5.686, 8.018], [2.945, 8.472, 10.757], [8.884, 2.545, 8.242], [4.571, 6.675, 5.621], [6.017, 2.934, 6.384], [1.333, 4.062, 6.625], [7.015, 1.38, 11.524], [1.758, 7.864, 11.738], [6.479, 4.634, 15.281], [3.465, 9.836, 11.455], [9.097, 10.41, 7.6], [0.568, 3.646, 12.378], [2.568, 8.235, 5.64], [3.52, 2.09, 11.542], [8.727, 3.839, 7.269], [0.004, 9.801, 12.161], [7.042, 1.287, 9.887], [7.56, 3.459, 6.179], [8.848, 5.912, 11.964], [10.188, 4.301, 6.632], [7.068, 2.89, 12.092], [1.618, 2.688, 5.79], [0.97, 7.788, 8.993], [1.331, 6.202, 9.26], [9.866, 0.706, 11.63], [4.386, 8.223, 7.717], [0.104, 1.946, 12.378], [6.209, 0.022, 7.636], [9.882, 0.786, 10.029], [0.701, 8.116, 7.458], [10.209, 9.089, 5.44], [0.733, 3.82, 10.625], [3.449, 3.725, 11.712], [6.171, 10.5, 6.006], [0.667, 1.459, 7.896], [8.57, 6.121, 10.378], [4.851, 4.302, 12.338], [4.123, 7.441, 10.255], [5.818, 1.536, 5.545], [7.659, 10.104, 5.43], [1.819, 3.884, 8.146], [4.148, 8.184, 6.094], [5.887, 1.155, 8.746], [1.2, 8.951, 6.154], [4.926, 4.071, 5.992], [9.696, 1.158, 8.486], [5.078, 9.391, 5.505], [9.82, 4.73, 12.376], [6.406, 4.356, 11.867], [1.77, 10.483, 6.166], [5.759, 2.565, 7.955], [6.515, 6.293, 17.007], [4.265, 2.51, 22.146], [0.264, 9.514, 20.557], [6.442, 2.504, 16.924], [4.083, 7.696, 18.435], [5.226, 9.596, 18.513], [6.931, 7.76, 21.043], [1.651, 6.165, 17.147], [4.267, 6.009, 22.145], [3.122, 0.761, 22.567], [6.732, 9.385, 16.985], [5.564, 7.759, 22.515], [9.333, 4.118, 18.457], [0.267, 6.012, 20.557], [5.515, 9.513, 20.559], [7.746, 8.425, 15.121], [0.312, 4.26, 22.512], [8.041, 2.51, 20.754], [8.043, 6.011, 20.752], [2.626, 4.285, 17.233], [6.686, 7.772, 18.954], [10.293, 8.715, 15.142], [4.035, 4.34, 18.648], [5.248, 6.003, 18.54], [0.397, 3.515, 14.136], [1.439, 0.975, 18.874], [8.371, 4.261, 22.565], [10.429, 5.822, 18.293], [5.512, 2.512, 20.559], [3.123, 7.762, 22.567], [1.335, 0.282, 15.388], [6.586, 4.3, 18.773], [0.262, 2.51, 20.554], [9.516, 2.51, 22.142], [3.12, 4.261, 22.57], [1.49, 9.002, 17.05], [5.562, 4.26, 22.515], [9.519, 9.51, 22.145], [3.932, 9.695, 16.879], [9.516, 6.01, 22.142], [0.315, 0.762, 22.514], [7.639, 4.303, 16.798], [1.68, 4.261, 21.041], [2.793, 9.512, 20.755], [3.232, 7.717, 16.541], [5.515, 6.01, 20.558], [4.105, 5.761, 16.416], [9.18, 0.978, 18.023], [1.397, 4.2, 18.847], [8.373, 0.763, 22.57], [4.267, 9.511, 22.144], [6.93, 0.761, 21.044], [4.056, 0.756, 18.812], [10.424, 2.419, 18.502], [8.054, 7.613, 17.377], [8.923, 0.412, 15.141], [2.79, 2.512, 20.756], [2.794, 6.01, 20.755], [2.602, 0.744, 17.316], [5.563, 0.762, 22.516], [1.679, 0.76, 21.04], [7.722, 1.005, 16.746], [5.252, 7.984, 15.354], [8.042, 9.511, 20.761], [1.681, 7.761, 21.041], [1.076, 2.584, 16.753], [8.372, 7.758, 22.569], [0.314, 7.762, 22.513], [6.929, 4.261, 21.041], [3.639, 2.466, 16.975], [5.181, 2.491, 18.471], [10.41, 2.007, 15.102], [6.319, 9.078, 15.404], [8.978, 9.426, 14.842], [9.021, 5.937, 16.736], [1.162, 9.224, 15.541], [8.825, 2.772, 16.088], [6.564, 0.732, 18.785], [9.552, 7.588, 18.591], [7.347, 5.521, 12.548], [5.606, 5.743, 15.753], [2.258, 8.415, 14.834], [6.144, 10.451, 14.885]]}, "structure_after_r2SCAN": {"cell_angstrom": [10.5, 10.5, 28.0], "elements": "Si O Si O O Si Si O Si O O O O Si O Si O O O O Si O Si O O Si Si Si O O O O Si O O Si O O O Si O O O Si O Si O O O O O O O Si Si O O O O O O O Si Si Si O Si O O Si O O O Hf O O O Hf Hf O Hf O O O O O O O O O O Hf O O O Hf O O O Hf O O O O O Hf O O O Hf O Hf O Hf Hf O Hf O O O O O Hf Hf O Hf Hf O O O Hf O Hf Hf O O Hf O O O Hf O Hf Hf P Be O P O O O O Be O O", "tags": "00001100011011111111101000011110101011010100110101001100111000000000110012211121221212212221111111212211222122122122121112221111221221122122211111111111111", "positions_angstrom": [[4.75, 7.036, 8.777], [2.42, 5.132, 6.031], [0.911, 1.338, 6.296], [9.968, 1.146, 5.527], [8.289, 0.576, 12.047], [7.367, 5.673, 9.417], [4.015, 5.354, 6.409], [6.361, 6.863, 8.987], [9.177, 10.267, 5.96], [10.303, 8.231, 10.037], [5.639, 0.654, 11.932], [8.077, 5.046, 8.13], [2.225, 4.029, 12.64], [4.239, 0.72, 11.117], [6.504, 4.59, 10.263], [0.178, 8.285, 11.621], [3.208, 4.502, 10.273], [9.598, 7.367, 12.439], [4.529, 0.758, 9.522], [2.191, 8.796, 9.366], [1.724, 4.614, 9.591], [4.184, 5.686, 8.018], [2.956, 8.471, 10.749], [8.884, 2.545, 8.242], [4.571, 6.675, 5.621], [6.017, 2.934, 6.384], [1.333, 4.062, 6.625], [7.007, 1.384, 11.503], [1.772, 7.867, 11.739], [6.34, 4.603, 14.938], [3.458, 9.841, 11.451], [9.097, 10.41, 7.6], [0.595, 3.72, 12.353], [2.568, 8.235, 5.64], [3.503, 2.095, 11.522], [8.727, 3.839, 7.269], [0.017, 9.816, 12.183], [7.045, 1.312, 9.875], [7.56, 3.459, 6.179], [8.853, 5.972, 11.938], [10.188, 4.301, 6.632], [7.106, 2.881, 12.111], [1.618, 2.688, 5.79], [0.97, 7.788, 8.993], [1.309, 6.198, 9.279], [9.847, 0.694, 11.622], [4.386, 8.223, 7.717], [0.024, 1.954, 12.442], [6.209, 0.022, 7.636], [9.92, 0.81, 10.035], [0.701, 8.116, 7.458], [10.209, 9.089, 5.44], [0.765, 3.785, 10.616], [3.478, 3.73, 11.672], [6.171, 10.5, 6.006], [0.667, 1.459, 7.896], [8.56, 6.207, 10.364], [4.879, 4.294, 12.295], [4.132, 7.437, 10.261], [5.818, 1.536, 5.545], [7.659, 10.104, 5.43], [1.819, 3.884, 8.146], [4.148, 8.184, 6.094], [5.887, 1.155, 8.746], [1.2, 8.951, 6.154], [4.926, 4.071, 5.992], [9.696, 1.158, 8.486], [5.078, 9.391, 5.505], [9.856, 4.802, 12.288], [6.448, 4.352, 11.875], [1.77, 10.483, 6.166], [5.759, 2.565, 7.955], [6.436, 6.348, 16.596], [4.149, 2.516, 21.784], [0.148, 9.52, 20.195], [6.331, 2.53, 16.595], [3.965, 7.691, 18.073], [5.103, 9.583, 18.142], [6.814, 7.766, 20.681], [1.552, 6.147, 16.842], [4.151, 6.015, 21.782], [3.005, 0.767, 22.205], [6.621, 9.334, 16.6], [5.448, 7.764, 22.153], [9.218, 4.095, 18.093], [0.15, 6.018, 20.195], [5.399, 9.519, 20.197], [7.458, 8.488, 14.552], [0.196, 4.266, 22.15], [7.924, 2.516, 20.392], [7.927, 6.016, 20.39], [2.526, 4.281, 16.894], [6.585, 7.776, 18.586], [9.78, 8.707, 15.545], [3.94, 4.364, 18.292], [5.19, 6.036, 18.16], [0.419, 3.614, 14.074], [1.321, 0.98, 18.561], [8.255, 4.266, 22.203], [10.314, 5.787, 17.946], [5.396, 2.517, 20.196], [3.007, 7.767, 22.204], [0.975, 0.148, 15.351], [6.492, 4.341, 18.41], [0.145, 2.515, 20.192], [9.4, 2.515, 21.78], [3.004, 4.267, 22.208], [1.354, 8.931, 17.069], [5.446, 4.265, 22.152], [9.403, 9.515, 21.783], [3.747, 9.695, 16.54], [9.4, 6.015, 21.78], [0.198, 0.767, 22.152], [7.535, 4.311, 16.434], [1.564, 4.266, 20.679], [2.677, 9.517, 20.393], [3.088, 7.703, 16.204], [5.399, 6.016, 20.196], [4.011, 5.782, 16.074], [9.064, 0.972, 17.631], [1.287, 4.179, 18.5], [8.257, 0.768, 22.207], [4.151, 9.516, 21.782], [6.814, 0.766, 20.682], [3.95, 0.76, 18.468], [10.304, 2.393, 18.153], [8.04, 7.639, 16.957], [8.747, 0.41, 14.773], [2.674, 2.517, 20.394], [2.678, 6.015, 20.393], [2.472, 0.774, 17.005], [5.447, 0.768, 22.154], [1.563, 0.766, 20.678], [7.563, 1.004, 16.381], [5.007, 8.072, 14.978], [7.926, 9.517, 20.399], [1.565, 7.766, 20.679], [0.984, 2.515, 16.445], [8.256, 7.764, 22.207], [0.198, 7.768, 22.151], [6.813, 4.266, 20.679], [3.536, 2.472, 16.637], [5.055, 2.504, 18.113], [10.273, 1.988, 14.784], [6.107, 9.136, 15.028], [8.733, 9.419, 14.553], [8.941, 5.922, 16.365], [0.77, 9.127, 15.663], [8.694, 2.77, 15.713], [6.451, 0.712, 18.395], [9.408, 7.522, 18.288], [7.377, 5.538, 12.538], [5.497, 5.729, 15.416], [1.675, 8.281, 14.761], [5.911, 10.564, 14.67]]}, "run_times": ["melt and quench of 2 cells with the learned potential PET-MAD, 64 runs (155 atoms): 3,953 to 5,178 s each on 4 vCPUs (AMD EPYC).", "r²SCAN relaxation, 128 runs (155 atoms): 99 to 904 s each on 16 vCPUs (AMD EPYC, Intel Xeon).", "HSE06 single point, 3 runs (155 atoms): 358 to 512 s each on 16 vCPUs (AMD EPYC)."]}